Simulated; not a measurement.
{"formula": "Rb2NaNbTe4", "space_group": "I-42m", "property": "spin–orbit splittings at the band edges", "method": {"name": "r²SCAN with spin–orbit coupling", "program": "dft", "known_error": "In our tests on 11 semiconductors with no atom heavier than tellurium, r²SCAN's split-off energies were typically 5% under the measured ones (in Carrier and Wei, arXiv:cond-mat/0403409), while its gaps are usually too narrow, and its spin splittings have had only one test against measurement (Sakano et al., arXiv:1205.3005)."}, "notes": ["The bands, and so the gap, were made self-consistent with spin–orbit coupling, with no atom moved.", "Coordinates of k are in the reciprocal axes of the conventional cell.", "The remaining notes are on the crystal's structure and ground state.", "Without spin–orbit coupling, a narrow gap in r²SCAN+rVV10 of a compound of Sb, Te, Hg or Tl can be too wide as well as too narrow.", "With spin–orbit coupling a gap in r²SCAN+rVV10 is usually too narrow, so it needn't be nearer the real one than the gap without."], "structure": {"cell": {"a": 8.818, "c": 7.726}, "sites": [["Rb", "4c", 0, 0.5, 0], ["Na", "2a", 0, 0, 0], ["Nb", "2b", 0, 0, 0.5], ["Te", "8i", 0.1702, 0.1702, 0.2985]], "relaxed_in": "r²SCAN+rVV10", "starting_structure": "a calculated one from the Alexandria database"}, "values": {"r²SCAN_gap_without_the_coupling_eV": 1.18, "r²SCAN_gap_with_the_coupling_eV": 1.04, "valence_top_at": "zone-boundary point k = (1, 0, 0)", "conduction_bottom_at": "zone-boundary point k = (1, 0, 0)", "valence_split_off_energy_eV": 0.42, "valence_spin_splitting_meV": 0, "valence_spin_splitting_coefficient_α_eV_Å": 0.12, "conduction_spin_splitting_meV": 0, "conduction_spin_splitting_coefficient_α_eV_Å": 0.08}, "ground_state": {"method": "r²SCAN+rVV10", "program": "dft", "energy_above_hull_meV_per_atom": 35, "magnetic_order": "none"}, "notes_on_the_results": {"notes": ["Without the coupling, the valence edge at the zone-boundary point k = (1, 0, 0) has three levels within 202 meV. With it, the second pair of levels there lies 76 meV lower than the first, and the third 495 meV lower. That fits one threefold level which the crystal field has split, with a split-off energy of 419 meV, though the levels' orbitals weren't examined.", "Without the coupling, the conduction edge isn't a threefold level that lies clear of the other bands, so it gets no split-off energy.", "Spins at the valence edge: the band's two branches lie within 1 meV of each other. Near the zone-boundary point k = (1, 0, 0) they part by 2αk, with a linear coefficient α of 0.12 eV Å across [0 0 1] and next to nothing along it. The two branches carry next to no spin. What they have is about 2% of a full spin, and its share on one axis, 50%, doesn't count.", "Spins at the conduction edge: the band's two branches lie within 1 meV of each other. Near the zone-boundary point k = (1, 0, 0) they part by 2αk, with a linear coefficient α of 0.08 eV Å across [0 0 1] and next to nothing along it. The spins turn the opposite way to k as k goes round the point, in Dresselhaus's pattern. Their component along any one axis makes up at most 50% of their squared length, with each direction of k weighted by its splitting squared. Rashba's pattern makes up 0% of the spins' squared length, with the same weights."]}, "run_times": {"this_property": ["r²SCAN single point, 2 runs (8 atoms): 8 s (3×3×3 k-mesh) and 18 s (5×5×5 k-mesh) on 4 vCPUs (Intel Xeon).", "r²SCAN single point with band energies, 2 runs (8 atoms, 3×3×3 k-mesh): 8 s (bands at 3 k-points) and 18 s (bands at 38 k-points) on 4 vCPUs (Intel Xeon).", "r²SCAN+SOC single point with band energies (8 atoms, 3×3×3 k-mesh, with a search for the band edges over many further k-points): 27 s on 16 vCPUs (AMD EPYC).", "Together these used 11 vCPU-minutes."]}}